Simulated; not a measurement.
{"property": "adsorption energy", "adsorbate": "OH", "adsorbate_name": "hydroxyl radical", "adsorbate_formula": "HO", "surface": "Co(0001), with a full layer of H in fcc hollows", "series": ["Adsorption of OHx on Co(0001), with a full layer of H in fcc hollows, changing the number of H"], "definition": "The energy of the slab with one adsorbate, less those of the relaxed clean slab and the free adsorbate, so that a negative one means binding. It has no zero-point, thermal or spin–orbit term.", "method": "Plane-wave PAW DFT, with a dipole correction and Gaussian smearing of 0.2 eV, extrapolated to none. r²SCAN+rVV10 relaxed the slabs at a cutoff of 570 eV with a shifted 2×2 mesh, and their energies are single points with a shifted 3×3 mesh. rev-vdW-DF2, vdW-DF2 and RPBE each relaxed the lowest structure and its references again, with no search of its own (so a looser form may be lower in it) and with the slab scaled to its own lattice, at 510 eV (570 for vdW-DF2). The free adsorbate is in a box, at Γ with 0.01 eV of smearing. The DFT code's cutoffs are the middle of a smooth edge, and its single points have its search for lower electronic states. Its runs with the adsorbate are spin-polarised, with a free moment.", "slab": "The slab was cut from the bulk crystal, with 4 atomic layers. The lowest 2 are held at the bulk's places. Its cell has 64 Co and 16 H, and one adsorbate on one side, which is 1.19 per nm².", "search": "The learned potential PET-MAD with D3 and another learned potential proposed poses from 208 starts and 24 further moves. DFT took a few steps in 13 trials, and went on to relax 6. The search was for the whole molecule, and didn't look for its reactions, whose products may lie much lower. Starts were put in contact, so a barrier may lie between the gas and a structure here.", "known_errors": "This sort of face wasn't checked against measurements. On others r²SCAN+rVV10 mostly bound small adsorbates too strongly, with mean errors of 23% for atoms, radicals and CO on bare metals, 31% for other molecules there and 41% on bare conducting compounds. Against the RPA on its own structures, on Cu, Ru, Mo and TiN, r²SCAN+rVV10 bound molecules more strongly by 0.42 eV on average (44%, in 38 cases), and atoms and radicals by 0.45 eV (12%, in 17). rev-vdW-DF2 did so by 21% and 13%. In 70 random cases, two searches that were at least as thorough as this one differed by over 0.05 eV in five (by up to 1.2 eV, or about 50%), and in a sixth only one of them found a minimum with the molecule whole. So a lower structure is missed in a few per cent or more. In 25 cases, 1.3 to 2 times the area moved the energy by 0.02 eV on average (1%), and 0.19 at most. On ten metallic faces two more held layers moved CO's and O's energies by 0.06 eV on average (2%), and by 0.13 at most.", "adsorption_energy_eV": {"r²SCAN+rVV10": -2.18, "rev-vdW-DF2": -2.11, "vdW-DF2": -1.92, "RPBE": -1.55}, "agreement": "The 4 functionals agree on the sign. They span 0.63 eV, or 29% of r²SCAN+rVV10's value.", "lower_product_from_another_start": {"about": "So in r²SCAN+rVV10 the whole adsorbate is at best metastable. The barrier to this wasn't calculated and may be high, and other products may lie lower.", "binding": "It has become H2O (with H from the slab, with no bond to the surface). Within the slab 3 Co–H bonds opened.", "energy_from_the_same_zero_eV": {"r²SCAN+rVV10": -2.91, "rev-vdW-DF2": -2.85, "vdW-DF2": -2.76, "RPBE": -2.72}}, "in_r²SCAN+rVV10": {"geometry": {"about": "A bond here is a distance within 0.4 Å of the sum of two covalent radii, or 0.3 Å with H.", "binding": "Its O is bonded to 3 Co of the surface, in a hollow with no atom of the next layer beneath it. Within the slab 1 Co–H bond opened and 2 Co–H bonds formed.", "bonds_to_the_surface": {"adsorbate O to surface Co (which had 3 H among its neighbours)": {"ang": [2.0, 2.0, 2.01], "bond_index_ICOBI": [0.22, 0.22, 0.23]}}, "height_of_its_lowest_O_over_the_outermost_Co_ang": 1.5, "its_most_changed_bonds_free_and_adsorbed_ang": {"O–H": [[0.973, 0.96]]}, "largest_move_in_the_slab_but_for_H_ang": {"Co": 0.23}, "shortest_distance_to_its_periodic_images_ang": 9.74}, "parts_of_the_energy_eV": {"straining_the_slab": 1.19, "straining_the_adsorbate": 0.01, "joining_the_two_in_those_shapes": -3.38}, "rVV10's_term_within_the_whole_eV": -0.13, "bader_charges_e": {"net_on_the_adsorbate's_atoms": -0.6, "at_its_closest_bonds_before_and_after": {"adsorbate O": [-0.56, -1.2], "surface Co (which had 3 H among its neighbours)": [0.28, 0.51]}}, "dipole_of_the_free_adsorbate_debye": 1.64, "work_function_clean_and_covered_eV": [4.83, 4.36], "d_band_centre_of_the_clean_site_from_the_fermi_level_eV": {"Co": -2.04}, "moments_muB": {"free_adsorbate": 1.0, "clean_slab": 113.7, "slab_with_the_adsorbate": 113.05, "of_which_on_the_adsorbate_by_hirshfeld": 0.16, "sum_of_the_slab's_atoms'_sizes_clean_and_covered": [113.7, 113.0]}, "vibrations": {"about": "Harmonic and unscaled. The slab is fixed but for atoms bonded to the adsorbate (unless 6.5 or more times as heavy as their partner), so some modes are partly the slab's. The zero-point change is with all of it fixed. The adsorbed list has only modes with over 12% of their kinetic energy on the adsorbate. Modes against the surface are rough, and those under 100 cm⁻¹ aren't listed.", "free_per_cm": [3716], "adsorbed_per_cm": [3822, 518, 468, 376, 331, 324, 236, 185, 157], "change_of_zero_point_energy_on_adsorption_eV": 0.13}, "other_relaxed_structures": [{"binding": "Its O is bonded to 3 Co of the surface, in a hollow with no atom of the next layer beneath it. Within the slab 3 Co–H bonds opened and 1 Co–H bond formed.", "closest_bonds": ["adsorbate O to surface Co (which had 3 H among its neighbours), 2.00 Å", "adsorbate O to surface Co (which had 3 H among its neighbours), 2.01 Å"], "energy_from_the_same_zero_eV": -2.13}, {"binding": "Its O is bonded to 2 Co of the surface. Within the slab 1 Co–H bond opened and 1 Co–H bond formed.", "closest_bonds": ["adsorbate O to surface Co (which had 3 H among its neighbours), 2.01 Å", "adsorbate O to surface Co (which had 3 H among its neighbours), 2.04 Å"], "energy_from_the_same_zero_eV": -1.63}], "structure": {"about": "In Å, from the slab's nearest atom, with z along the outward normal.", "cell_ang": [[9.853, 0.0, 0.0], [-4.927, 8.533, 0.0], [0.0, 0.0, 24.0]], "adsorbate": ["O 0.06 1.50 1.32", "H -0.10 1.59 2.26"], "nearest_atoms_of_the_slab": ["Co 0.00 0.00 0.00", "Co 1.33 2.30 0.00", "Co -1.13 2.19 -0.14", "H 1.29 0.79 -0.66", "H -2.43 1.45 0.69", "H -1.14 3.68 0.69", "H 1.38 -0.70 0.77", "H 2.62 1.46 0.77", "H -1.25 -0.73 0.82", "H 1.33 3.75 0.82", "Co -2.41 0.03 -0.24", "Co 0.09 4.37 -0.24", "Co 2.62 0.02 -0.14", "Co -1.14 0.77 -2.15", "Co 0.10 2.90 -2.15", "Co 1.32 0.77 -2.29"]}}, "as_the_other_functionals_relaxed_it": {"rev-vdW-DF2": {"lattice_longer_by_percent": 0.4, "bond_from_its_O_to_Co_ang": 1.99}, "vdW-DF2": {"lattice_longer_by_percent": 3.6, "bond_from_its_O_to_Co_ang": 2.06}, "RPBE": {"lattice_longer_by_percent": 2.0, "bond_from_its_O_to_Co_ang": 2.04}}, "orbital_levels_from_the_vacuum_eV": {"about": "An empty level within 1.2 eV of the vacuum is left out.", "r²SCAN+rVV10": {"free_adsorbate": {"highest_filled": -7.69, "lowest_empty": -5.34}}}, "runs_below": "They are those on the slab with its adsorbate, and any that ran out of memory. The references' had like inputs, and are left out with their warnings. The first steps were stopped after six on purpose, which the DFT code can call a failure.", "run_times": ["relaxations with a learned potential, and not DFT (82 atoms): 11 s on one shared H100.", "search for poses with the learned potential PET-MAD-S 1.6.0 and D3 (82 atoms): 880 s on 16 vCPUs (AMD EPYC).", "r²SCAN+rVV10 first steps from several poses in the DFT code, 4 runs (82 atoms): 1,016 to 1,639 s each on 8 vCPUs (AMD EPYC, Intel Xeon).", "r²SCAN+rVV10 relaxation, 4 runs (82 atoms): 203 to 1,468 s each on 8 vCPUs (AMD EPYC, Intel Xeon).", "r²SCAN+rVV10 forces at displaced structures, for vibrations, in the DFT code (82 atoms): 4,530 s on 8 vCPUs (Intel Xeon).", "r²SCAN+rVV10 single point, 4 runs (82 atoms): 384 to 1,107 s each on 16 vCPUs (AMD EPYC, Intel Xeon).", "rev-vdW-DF2 relaxation, 2 runs (82 atoms): 176 to 942 s each on 8 vCPUs (Intel Xeon).", "rev-vdW-DF2 single point, 2 runs (82 atoms): 134 to 167 s each on 16 vCPUs (AMD EPYC).", "vdW-DF2 relaxation, 2 runs (82 atoms): 236 to 916 s each on 8 vCPUs (Intel Xeon).", "vdW-DF2 single point, 2 runs (82 atoms): 192 to 208 s each on 16 vCPUs (AMD EPYC).", "RPBE relaxation, 2 runs (82 atoms): 212 to 764 s each on 8 vCPUs (Intel Xeon).", "RPBE single point, 2 runs (82 atoms): 179 to 198 s each on 16 vCPUs (AMD EPYC)."]}